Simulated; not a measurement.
{"formula": "CrFe2Pd6", "space_group": "Fmmm", "property": "Bader charges", "method": {"name": "r²SCAN, with Bader's analysis of the density", "program": "our DFT code", "known_error": "In our tests on over 100 crystals, our DFT code's and VASP's mean charges of an element differed by 0.01 e in the median, and by about 0.3 e at most, in perchlorates, where our DFT code's match a calculation with all the electrons."}, "notes": ["A Bader charge is not an oxidation state: in a salt it's usually smaller, and in an alloy it also counts how the atoms share the space.", "Our own script averages the atoms' charges, and gives any maximum of the density on a bond between two like atoms of a non-metal or metalloid to those atoms.", "Electrons between the atoms, as in an electride, count as an atom's unless the density has a maximum there.", "The remaining notes are on the crystal's structure and ground state.", "r²SCAN can give a metal moments that are too large, or that the real one lacks, and can choose the wrong order."], "structure": {"cell": {"a": 3.975, "b": 10.888, "c": 11.93}, "sites": [["Cr", "4a", 0, 0, 0], ["Fe", "8i", 0, 0, 0.3388], ["Pd", "8h", 0, 0.3391, 0], ["Pd", "16m", 0, 0.1546, 0.1692]], "relaxed_in": "r²SCAN", "starting_structure": "a calculated one from the Alexandria database"}, "values": {"mean_charges_e": {"Cr": 0.93, "Fe": 0.72, "Pd": -0.39}, "mean_basin_volumes_Å3": {"Cr": 10.3, "Fe": 10.6, "Pd": 16.3}}, "ground_state": {"method": "r²SCAN", "program": "our DFT code", "energy_above_hull_meV_per_atom": 0, "magnetic_order": "ferrimagnetic"}, "run_times": {"this_property": ["Our DFT code, r²SCAN single point with Bader charges (9 atoms, 648 k-points, spin-polarised): 52 s on 16 vCPUs (AMD EPYC)."]}}